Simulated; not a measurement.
{"formula": "CeAu2Ge2", "space_group": "C2/m", "property": "altermagnetism and spin splitting", "method": {"name": "r²SCAN", "program": "dft", "known_error": "Its classing of a given order agreed with a second analysis for all 137 antiferromagnets in our tests, so it is as sure as the calculated order and structure."}, "notes": ["The values leave out spin–orbit coupling.", "The remaining notes are on the crystal's structure and ground state.", "r²SCAN leaves the 4f electron of trivalent Ce at the Fermi level, which can make an insulator a metal. A partly filled 4f shell has several states in r²SCAN, and a calculation can end in one that is up to 0.1 eV per atom above the lowest.", "r²SCAN can give a metal moments that are too large, or that the real one lacks, and can choose the wrong order."], "caution": "The crystal's structure or ground state is in some doubt; see the notes after the results.", "structure": {"cell": {"a": 11.29, "b": 4.457, "c": 4.473, "beta": 113.3}, "sites": [["Ce", "2a", 0, 0, 0], ["Au", "4i", 0.2458, 0, 0.7721], ["Ge", "4i", 0.3823, 0, 0.4115]], "relaxed_in": "r²SCAN", "starting_structure": "a calculated one from the Materials Project"}, "values": {"is_altermagnet": false, "largest_spin_moment_within_a_sphere_μB": 1.04}, "measured": ["Measured on CeAu2Ge2 (I4/mmm): ordered moment 1.88 μB (for Ce).", "Measured on CeAu2Ge2 (I4/mmm): ordered moment 1.88 μB (for Ce, at 1.5 K, by neutron diffraction, on a polycrystal).", "Measured on CeAu2Ge2 (ThCr2Si2-type tetragonal, I4/mmm): ordered moment 1.88 μB (powder, for Ce, 1.5 K, neutron diffraction)."], "ground_state": {"method": "r²SCAN", "program": "dft", "energy_above_hull_meV_per_atom": 0, "magnetic_order": "antiferromagnetic", "kind_of_order_is_decided_in_this_method": false}, "notes_on_the_results": {"notes": ["In the calculated order, spins are opposed in 3/4 of the Ce–Ce pairs at 4.46 Å and in half at 6.07 Å. The real crystal's pattern can be another.", "It isn't an altermagnet, since a translation takes one spin's atoms to the other's, which makes the two spins' bands the same at every k-point. None of the orders that were searched is one.", "The remaining notes are on the crystal's structure and ground state.", "The crystal's relaxation began in space group I4/mmm with 5 atoms in the primitive cell, and didn't keep that symmetry.", "The magnetic order is undecided, since the lowest states are too close to rank with confidence."]}}